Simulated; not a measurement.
{"material": "amorphous SiO₂/largely crystalline HfO₂ with an oxide layer of 50% Mo and 50% P", "family": "dipole layers between amorphous silica and largely crystalline hafnia", "design": {"dopant": "Mo", "codopant": "P", "share": 50}, "added_cations_1e14_per_cm2": {"Mo": 3.63, "P": 3.63}, "method": "Learned potentials made this structure. NEP89 quenched the two films, and PET-MAD relaxed them, and then, with every mass set to 25 u, melted the middle of the stack at 5000 K, held it at 3200 K for 4.5 ps, cooled it to 1400 K in 9 ps and then to 100 K, and relaxed it. r²SCAN at 500 eV (PAW, Γ point, dipole correction) then relaxed it for up to 12 steps, towards 0.12 eV/Å. Atoms tagged 0 stayed where the potentials put them, and those tagged 2 moved as one body. The undoped stacks' and crystalline oxides' values were calculated beforehand in the DFT code, with the same PAW files. A threshold shift is the vacuum step of a blank, which is the same stack with a layer of HfO₂, less this stack's. In trials with P alone, no chain of bonds joined the silica to the hafnia in 3 of 16 cells. The shift of such a cell is that of two separate faces with the oxide between them, and not of a bonded gate stack.", "check_against_measurements": "This method missed its check: for six elements, differences between mean shifts were 0.32 V off, where 0.25 was allowed and predicting no change gives 0.44. That supports a large change's direction, and not its size. The other quantities are unchecked. No measured shift was compared for Mo. No measured shift was compared for P.", "limits": "There is no silicon channel, gate metal or fixed charge, and the layer was put at the interface by hand. The potentials have no explicit long-range electrostatics. PET-MAD's energies favour large dipoles more than r²SCAN's do, so it probably exaggerates differences between layers. The slab's free faces can set its gap. The melt's height is fixed by an assumed volume for each oxide, which the added thickness mostly repeats.", "note": "This is one small glass. Its step scatters from glass to glass by 0.6 to 1.2 V, depending on the layer, so only the mean of many is a prediction. A state's shares are as the DFT code divides it among the atoms, and another division would give other shares.", "zero_of_the_shifts": "The blank only adds HfO₂ to HfO₂, which should shift nothing, yet its vacuum step lies 0.26 ± 0.05 V from that of the stack with no layer, for an unknown cause. So the zero of these shifts is unsure by about that much, and those from the blank were mostly more negative than the measured ones.", "threshold_shift_of_all_cells_V": {"mean": -0.335, "standard_error": 0.084, "cells": 124, "mean_from_the_stack_with_no_layer": -0.061}, "left_out_of_the_mean_because": "the gap was under 0.2 eV", "r2SCAN": {"vacuum_step_hafnia_less_silica_eV": -2.126, "slab_gap_eV": 0.052, "highest_filled_state_shares": {"O": 0.93, "Si": 0.05, "Hf": 0.0, "Mo": 0.01, "P": 0.0}, "lowest_empty_state_shares": {"O": 0.37, "Si": 0.01, "Hf": 0.02, "Mo": 0.58, "P": 0.01}, "threshold_shift_V": 1.119, "largest_force_left_eV_per_angstrom": 0.072, "dopants": {"Mo": {"effective_coordination_number": 3.98, "oxygen_bond_angstrom": 1.796, "share_of_its_oxygens_on_Si": 0.17, "share_of_its_oxygens_on_Hf": 0.44}, "P": {"effective_coordination_number": 3.98, "oxygen_bond_angstrom": 1.529, "share_of_its_oxygens_on_Si": 0.25, "share_of_its_oxygens_on_Hf": 0.5}}, "Si_O_Si_bridges": 44, "oxygens_on_one_Si": 8, "O_O_bonds": 0}, "structure_from_the_learned_potentials": {"cell_angstrom": [10.5, 10.5, 31.0], "elements": "O Si O Si O O O O O O Si O Si O O O O Si O Si O O O Si O O Si O O O O Si Si Si O O Si O Si O O O O O O O Si Si Si O Si O Si Si O Si O O O O Si O Si Si O O O O O O Si O O Hf O O Hf Hf Hf Hf O Hf O O Hf O Hf Hf Hf Hf O Hf O O O Hf O O Hf Hf O O O O O O O O O O O Hf Hf O O O O O Hf O Hf Hf O Hf Hf O O O Hf O O O O O O O Hf O O O O O O O O O O O O O Mo O Mo P O O O O P O Mo Mo P O O O O O P O O O O O", "tags": "011100111010010010100100011001100000111000110001110100000111101111111011211212222112122221111221122112222122121211212221211211122221121111121211111111111111111111111111111111", "positions_angstrom": [[3.092, 1.121, 7.788], [6.633, 10.356, 10.78], [5.264, 6.032, 10.108], [4.501, 9.165, 12.464], [2.183, 6.984, 5.997], [3.866, 6.94, 8.037], [1.713, 2.251, 9.768], [9.544, 8.686, 9.123], [2.818, 0.995, 11.768], [9.058, 6.115, 8.706], [2.088, 10.13, 11.232], [5.565, 9.463, 7.63], [1.804, 0.98, 8.753], [0.223, 6.919, 10.709], [3.583, 2.873, 5.974], [0.832, 9.074, 6.635], [9.303, 1.636, 10.526], [8.568, 6.41, 7.196], [2.092, 10.125, 9.626], [7.041, 9.083, 8.191], [3.903, 4.361, 8.271], [10.007, 7.34, 13.144], [1.005, 6.893, 8.308], [4.42, 4.039, 6.757], [9.868, 6.897, 6.306], [5.436, 7.867, 12.205], [4.421, 9.33, 15.662], [9.535, 0.22, 5.627], [8.294, 2.97, 8.256], [0.658, 2.411, 12.154], [2.977, 8.945, 11.908], [8.001, 0.454, 6.16], [0.483, 0.132, 6.362], [3.167, 1.306, 6.183], [6.786, 10.088, 5.422], [8.024, 4.979, 6.573], [2.807, 5.216, 11.775], [6.856, 5.654, 12.184], [7.954, 4.489, 11.917], [7.524, 7.674, 7.438], [7.779, 2.079, 5.981], [0.487, 0.898, 7.809], [6.8, 9.103, 9.8], [9.446, 5.045, 12.025], [7.997, 10.326, 7.689], [5.934, 3.531, 6.963], [3.774, 6.914, 6.393], [8.05, 2.372, 9.76], [2.075, 2.368, 11.35], [0.517, 10.29, 11.657], [7.532, 3.424, 6.905], [4.159, 5.724, 12.496], [3.947, 5.738, 9.144], [5.308, 9.598, 6.033], [4.627, 8.132, 5.681], [0.841, 7.464, 6.784], [4.285, 0.281, 5.615], [6.849, 1.274, 10.024], [4.378, 9.536, 14.073], [5.249, 10.339, 11.627], [10.174, 1.177, 11.812], [4.343, 5.45, 5.929], [10.165, 7.253, 9.225], [5.449, 6.316, 11.702], [7.63, 3.72, 10.562], [1.48, 5.65, 12.592], [2.951, 3.616, 11.751], [2.746, 5.72, 10.241], [7.042, 0.871, 14.042], [1.712, 0.873, 5.55], [0.049, 6.205, 12.083], [8.429, 2.518, 19.326], [3.695, 3.138, 23.571], [8.416, 1.295, 17.762], [5.08, 7.264, 21.11], [8.895, 8.384, 25.526], [8.177, 4.64, 16.62], [10.192, 3.133, 25.154], [2.281, 8.386, 24.053], [4.944, 3.134, 25.156], [6.416, 10.134, 23.764], [8.788, 3.161, 21.213], [7.823, 8.623, 21.847], [8.944, 6.632, 23.568], [2.161, 10.022, 20.766], [8.895, 1.386, 25.526], [10.192, 6.633, 25.154], [10.193, 10.132, 25.155], [7.529, 1.383, 24.05], [6.453, 1.285, 20.18], [5.05, 10.423, 20.309], [5.153, 8.517, 19.638], [8.023, 7.626, 16.41], [8.944, 10.132, 23.568], [3.646, 8.386, 25.529], [3.094, 4.146, 18.456], [6.634, 4.419, 15.116], [3.646, 4.89, 25.53], [2.28, 4.886, 24.054], [0.226, 5.874, 19.255], [9.74, 6.978, 20.464], [0.836, 4.884, 25.576], [3.646, 1.387, 25.528], [8.896, 4.885, 25.527], [1.167, 6.635, 23.765], [2.242, 0.479, 18.885], [8.946, 3.134, 23.568], [6.089, 8.383, 25.574], [6.18, 1.421, 18.057], [6.417, 3.133, 23.765], [10.456, 4.218, 20.559], [4.943, 10.133, 25.155], [8.115, 6.705, 21.411], [1.061, 7.528, 18.154], [6.088, 1.383, 25.577], [9.554, 5.242, 17.865], [1.167, 3.134, 23.767], [1.167, 10.136, 23.766], [7.53, 4.883, 24.05], [7.593, 1.43, 21.851], [2.279, 1.385, 24.054], [3.224, 6.629, 21.379], [1.419, 3.199, 17.59], [7.529, 8.384, 24.051], [9.094, 10.334, 21.413], [2.332, 8.296, 21.916], [7.924, 3.318, 13.086], [3.695, 10.135, 23.57], [4.943, 6.633, 25.154], [6.416, 6.633, 23.763], [3.696, 6.636, 23.57], [7.913, 4.821, 22.002], [10.3, 0.761, 17.604], [0.838, 8.384, 25.578], [2.061, 0.885, 16.025], [2.638, 3.057, 19.946], [1.469, 3.052, 21.468], [2.329, 5.848, 19.512], [4.554, 7.241, 18.109], [0.838, 1.383, 25.578], [2.734, 5.704, 16.978], [6.088, 4.882, 25.576], [10.192, 1.759, 21.503], [2.276, 1.22, 21.869], [5.237, 3.05, 13.189], [7.771, 10.083, 11.963], [6.342, 3.42, 20.312], [9.115, 5.811, 15.112], [7.032, 5.883, 19.845], [3.136, 8.503, 16.234], [6.525, 2.889, 14.219], [9.367, 0.903, 13.231], [1.488, 1.382, 17.532], [7.11, 8.747, 16.908], [8.431, 2.726, 16.373], [0.27, 9.715, 20.671], [5.84, 8.593, 15.99], [3.968, 2.426, 17.588], [6.222, 4.666, 19.39], [5.565, 2.071, 15.726], [2.79, 7.332, 17.68], [9.353, 7.561, 14.831], [5.046, 1.533, 17.016], [4.726, 4.951, 19.376], [6.758, 8.519, 18.362], [0.215, 8.036, 15.648], [7.724, 10.123, 16.731], [7.972, 0.066, 19.685], [8.118, 0.011, 13.405], [2.324, 4.891, 21.976], [8.412, 9.251, 14.215], [6.647, 4.397, 17.935], [3.118, 8.507, 19.517], [4.502, 0.109, 16.722]]}, "structure_after_r2SCAN": {"cell_angstrom": [10.5, 10.5, 31.0], "elements": "O Si O Si O O O O O O Si O Si O O O O Si O Si O O O Si O O Si O O O O Si Si Si O O Si O Si O O O O O O O Si Si Si O Si O Si Si O Si O O O O Si O Si Si O O O O O O Si O O Hf O O Hf Hf Hf Hf O Hf O O Hf O Hf Hf Hf Hf O Hf O O O Hf O O Hf Hf O O O O O O O O O O O Hf Hf O O O O O Hf O Hf Hf O Hf Hf O O O Hf O O O O O O O Hf O O O O O O O O O O O O O Mo O Mo P O O O O P O Mo Mo P O O O O O P O O O O O", "tags": "011100111010010010100100011001100000111000110001110100000111101111111011211212222112122221111221122112222122121211212221211211122221121111121211111111111111111111111111111111", "positions_angstrom": [[3.092, 1.121, 7.788], [6.532, 10.364, 10.744], [5.257, 6.029, 10.111], [4.401, 9.129, 12.419], [2.183, 6.984, 5.997], [3.866, 6.94, 8.037], [1.699, 2.234, 9.785], [9.545, 8.69, 9.104], [2.715, 0.955, 11.817], [9.058, 6.115, 8.706], [2.008, 10.097, 11.223], [5.565, 9.463, 7.63], [1.804, 0.98, 8.753], [0.189, 6.935, 10.717], [3.583, 2.873, 5.974], [0.832, 9.074, 6.635], [9.226, 1.584, 10.519], [8.568, 6.41, 7.196], [2.074, 10.125, 9.621], [7.041, 9.083, 8.191], [3.903, 4.361, 8.271], [9.929, 7.337, 13.161], [1.005, 6.893, 8.308], [4.42, 4.039, 6.757], [9.868, 6.897, 6.306], [5.374, 7.849, 12.22], [4.144, 9.277, 15.601], [9.535, 0.22, 5.627], [8.294, 2.97, 8.256], [0.568, 2.363, 12.154], [2.889, 8.885, 11.854], [8.001, 0.454, 6.16], [0.483, 0.132, 6.362], [3.167, 1.306, 6.183], [6.786, 10.088, 5.422], [8.024, 4.979, 6.573], [2.766, 5.204, 11.778], [6.837, 5.655, 12.192], [7.937, 4.487, 11.935], [7.524, 7.674, 7.438], [7.779, 2.079, 5.981], [0.487, 0.898, 7.809], [6.77, 9.105, 9.795], [9.43, 5.042, 12.04], [7.997, 10.326, 7.689], [5.934, 3.531, 6.963], [3.774, 6.914, 6.393], [8.002, 2.359, 9.749], [2.0, 2.34, 11.378], [0.435, 10.242, 11.64], [7.532, 3.424, 6.905], [4.14, 5.678, 12.489], [3.947, 5.738, 9.144], [5.308, 9.598, 6.033], [4.627, 8.132, 5.681], [0.841, 7.464, 6.784], [4.285, 0.281, 5.615], [6.764, 1.292, 10.009], [4.201, 9.506, 14.02], [5.138, 10.309, 11.578], [10.096, 1.127, 11.798], [4.343, 5.45, 5.929], [10.157, 7.262, 9.219], [5.423, 6.299, 11.707], [7.613, 3.695, 10.592], [1.458, 5.7, 12.601], [2.84, 3.601, 11.809], [2.743, 5.692, 10.239], [6.946, 0.903, 14.042], [1.712, 0.873, 5.55], [0.014, 6.228, 12.093], [8.091, 2.522, 19.215], [3.164, 3.248, 23.456], [8.067, 1.3, 17.673], [4.671, 7.25, 21.054], [8.364, 8.495, 25.411], [7.978, 4.633, 16.492], [9.661, 3.243, 25.039], [1.75, 8.496, 23.938], [4.413, 3.244, 25.041], [5.885, 10.244, 23.649], [8.249, 3.268, 21.112], [7.286, 8.735, 21.733], [8.413, 6.743, 23.453], [1.742, 10.109, 20.674], [8.364, 1.497, 25.411], [9.661, 6.743, 25.039], [9.662, 10.243, 25.04], [6.998, 1.494, 23.935], [6.004, 1.284, 20.037], [4.613, 10.42, 20.152], [4.77, 8.482, 19.555], [7.772, 7.625, 16.371], [8.413, 10.243, 23.454], [3.115, 8.497, 25.414], [2.557, 4.121, 18.193], [6.394, 4.453, 15.038], [3.115, 5.0, 25.415], [1.749, 4.997, 23.939], [-0.213, 6.012, 19.252], [9.095, 7.072, 20.32], [0.305, 4.994, 25.461], [3.115, 1.497, 25.414], [8.365, 4.996, 25.412], [0.636, 6.746, 23.65], [1.886, 0.433, 18.76], [8.415, 3.244, 23.453], [5.558, 8.493, 25.459], [5.823, 1.508, 17.923], [5.886, 3.243, 23.65], [9.906, 4.367, 20.551], [4.412, 10.243, 25.04], [7.462, 6.804, 21.263], [0.661, 7.66, 18.176], [5.557, 1.494, 25.462], [9.318, 5.229, 17.807], [0.636, 3.244, 23.652], [0.636, 10.246, 23.651], [6.999, 4.994, 23.936], [7.08, 1.501, 21.735], [1.748, 1.495, 23.94], [2.751, 6.735, 21.269], [1.081, 3.046, 17.148], [6.998, 8.494, 23.936], [8.634, 10.43, 21.323], [1.818, 8.381, 21.82], [7.878, 3.348, 13.14], [3.164, 10.245, 23.456], [4.412, 6.743, 25.039], [5.885, 6.744, 23.649], [3.164, 6.747, 23.455], [7.346, 4.931, 21.886], [9.934, 0.689, 17.494], [0.307, 8.494, 25.463], [1.689, 0.594, 15.877], [1.881, 3.136, 19.672], [0.922, 3.156, 21.345], [1.916, 5.889, 19.392], [4.128, 7.199, 18.076], [0.307, 1.493, 25.463], [2.197, 5.767, 16.879], [5.557, 4.993, 25.461], [9.67, 1.866, 21.446], [1.782, 1.34, 21.732], [5.211, 3.04, 13.012], [7.64, 10.104, 11.961], [5.993, 3.455, 20.135], [8.885, 5.804, 15.041], [6.449, 5.927, 19.666], [2.838, 8.493, 16.188], [6.398, 2.906, 14.163], [9.279, 0.868, 13.224], [1.136, 1.248, 17.331], [6.801, 8.691, 16.872], [8.143, 2.703, 16.245], [-0.158, 9.859, 20.596], [5.53, 8.489, 15.972], [3.553, 2.372, 17.423], [5.815, 4.643, 19.142], [5.213, 2.109, 15.568], [2.363, 7.362, 17.644], [9.163, 7.572, 14.802], [4.699, 1.56, 16.857], [4.307, 4.731, 18.967], [6.416, 8.452, 18.323], [-0.005, 8.027, 15.681], [7.342, 10.099, 16.709], [7.531, 0.101, 19.58], [7.998, 0.028, 13.39], [1.818, 4.994, 21.845], [8.252, 9.257, 14.202], [6.427, 4.407, 17.766], [2.73, 8.457, 19.525], [4.243, 0.096, 16.604]]}, "run_times": ["melt and quench of 2 cells with the learned potential PET-MAD, 64 runs (174 atoms): 2,265 to 5,448 s each on 4 vCPUs (AMD EPYC, Intel Xeon).", "r²SCAN relaxation, 127 runs (174 atoms): 117 to 1,138 s each on 16 vCPUs (AMD EPYC, Intel Xeon).", "HSE06 single point, 4 runs (174 atoms): 547 to 857 s each on 16 vCPUs (AMD EPYC)."]}